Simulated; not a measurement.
{"material": "amorphous B₀.₉P₀.₁O₁.₆ on Si", "family": "amorphous insulators on silicon, germanium and other cubic channels", "design": {"channel": "Si", "host": "B", "guest": "P", "share": 0.1, "nitrogen": 0}, "what": "one cell of amorphous B₀.₉P₀.₁O₁.₆", "formula": "B45O80P5", "method": "Quenched from the melt with the learned potential PET-MAD, which also gave the vibrations, and relaxed with its cell in r²SCAN (our DFT code). The gap with vibrations is from one snapshot, so its difference from the gap at rest is noisy. A gap is at Γ. It passes over one filled level for every 20 anions, and up to as many empty ones that are spread over fewer than ten atoms. The optical permittivity is from r²SCAN in VASP.", "check_against_measurements": {"summary": "This method failed its check, against internal photoemission from one group on 12 channels and photoemission from seven groups on silicon. Between channels, a change in the insulator's conduction edge over the channel's valence edge was 0.68 eV off (root mean square), where 0.5 was allowed and predicting no change gives 0.70. A change of insulator was 0.69 eV off for electrons, against 0.64, and 0.87 for holes, against 0.92. Without silica, both were about twice as far off as predicting no change. Against internal photoemission, the conduction edges of insulators other than silica lay 0.5 eV too low on silicon, on average, and 0.5 eV too high on germanium. Barriers for holes were 0.7 eV too high on average, and Al₂O₃'s and HfO₂'s on silicon 0.9 to 2.3 eV too high. Nine of the alloy channels weren't compared, SiGe among them. The channel's gap, which the barrier for electrons subtracts, is unchecked, as are the density, the permittivity and the bonds.", "properties": {}}, "caveats": ["By our own rule, a cell is partly crystallised if its cations' strongest Bragg peak is over half a perfect crystal's. Glassy ones have 0.15 to 0.4 of it, and some lie between.", "The hybrid's gaps of these glasses can miss those of real films by about 2 eV either way. Silica's is 9.9 eV against a measured 8.9 (Afanas'ev and Stesmans, 2000)."], "quench_ps": 13.8, "partly_crystallised": false, "density_g_cm3": 1.495, "optical_permittivity_zz": 1.864, "gap_ev": {"r2scan": 6.196, "hse06": 7.14, "dielectric_dependent_pbe0": 10.686, "dielectric_dependent_pbe0_with_vibrations": 10.478}, "cations": {"B": {"anions_around": 3.067, "median_bond_angstrom": 1.369}, "P": {"anions_around": 4.0, "median_bond_angstrom": 1.551}}, "largest_force_left_ev_angstrom": 0.275, "structure_from_learned_potential": {"lattice_angstrom": [[12.731, 0.0, 0.0], [0.0, 12.731, 0.0], [0.0, 0.0, 12.731]], "sites_fractional": [["O", 0.672, 0.2423, 0.9542], ["O", 0.6308, 0.6149, 0.5644], ["O", 0.5752, 0.9697, 0.949], ["O", 0.5919, 0.647, 0.9684], ["B", 0.5276, 0.7095, 0.027], ["O", 0.2826, 0.0009, 0.4511], ["O", 0.4152, 0.3018, 0.6261], ["O", 0.67, 0.4263, 0.7236], ["O", 0.3954, 0.0207, 0.96], ["B", 0.5356, 0.6574, 0.5488], ["O", 0.005, 0.5455, 0.9598], ["P", 0.1598, 0.7675, 0.0653], ["P", 0.0927, 0.5149, 0.2346], ["B", 0.8618, 0.529, 0.4984], ["B", 0.6387, 0.6598, 0.8735], ["B", 0.6292, 0.3309, 0.5185], ["O", 0.9465, 0.3149, 0.8435], ["O", 0.069, 0.998, 0.0931], ["B", 0.6698, 0.5158, 0.5458], ["B", 0.8784, 0.681, 0.1485], ["O", 0.735, 0.9224, 0.8054], ["O", 0.9722, 0.8661, 0.7905], ["O", 0.6957, 0.4267, 0.9132], ["O", 0.4964, 0.9487, 0.541], ["B", 0.1849, 0.3379, 0.3175], ["B", 0.3659, 0.4016, 0.379], ["O", 0.2681, 0.897, 0.3054], ["O", 0.5959, 0.2667, 0.4371], ["O", 0.2733, 0.0138, 0.6327], ["O", 0.9115, 0.4119, 0.6859], ["O", 0.189, 0.5749, 0.2166], ["B", 0.2973, 0.0288, 0.9192], ["O", 0.5412, 0.8125, 0.047], ["O", 0.8344, 0.3443, 0.2376], ["P", 0.3723, 0.3934, 0.7014], ["B", 0.1466, 0.9728, 0.0257], ["O", 0.8087, 0.1799, 0.3426], ["B", 0.7066, 0.3446, 0.9767], ["O", 0.6035, 0.2582, 0.7645], ["O", 0.2155, 0.0429, 0.9891], ["B", 0.3004, 0.0611, 0.7241], ["B", 0.7623, 0.1369, 0.255], ["O", 0.8469, 0.5694, 0.3991], ["O", 0.1564, 0.8668, 0.9928], ["O", 0.6357, 0.9524, 0.1226], ["O", 0.4062, 0.494, 0.6381], ["B", 0.5455, 0.8496, 0.5326], ["O", 0.057, 0.7764, 0.6335], ["B", 0.4034, 0.5183, 0.5317], ["O", 0.4531, 0.607, 0.5017], ["O", 0.0506, 0.3704, 0.9854], ["O", 0.7183, 0.851, 0.9773], ["B", 0.9032, 0.8815, 0.1817], ["O", 0.4672, 0.375, 0.3567], ["B", 0.9006, 0.5825, 0.3102], ["O", 0.7915, 0.2863, 0.7516], ["O", 0.2643, 0.711, 0.0378], ["B", 0.3208, 0.9767, 0.3552], ["O", 0.4767, 0.195, 0.3134], ["O", 0.0967, 0.0788, 0.2586], ["B", 0.481, 0.0923, 0.3398], ["B", 0.2688, 0.8275, 0.2279], ["O", 0.8466, 0.6106, 0.2218], ["O", 0.1246, 0.3715, 0.8157], ["O", 0.7025, 0.1019, 0.8171], ["O", 0.3518, 0.1561, 0.7235], ["O", 0.3427, 0.4622, 0.464], ["B", 0.6095, 0.8959, 0.0284], ["B", 0.748, 0.0149, 0.8609], ["O", 0.6538, 0.7575, 0.827], ["O", 0.9731, 0.7097, 0.8866], ["B", 0.8841, 0.3371, 0.757], ["B", 0.9736, 0.6498, 0.981], ["O", 0.9803, 0.2221, 0.2671], ["O", 0.6198, 0.8734, 0.4535], ["O", 0.2731, 0.0159, 0.8166], ["B", 0.7737, 0.3003, 0.1582], ["P", 0.8868, 0.2762, 0.3286], ["O", 0.2514, 0.3811, 0.6816], ["B", 0.3542, 0.7144, 0.1018], ["B", 0.0436, 0.0098, 0.1967], ["B", 0.9851, 0.4627, 0.6277], ["O", 0.9588, 0.5209, 0.5422], ["O", 0.4027, 0.025, 0.3073], ["O", 0.7395, 0.1984, 0.169], ["O", 0.7516, 0.3598, 0.0735], ["P", 0.6263, 0.1879, 0.8548], ["O", 0.1704, 0.8116, 0.179], ["O", 0.8205, 0.9286, 0.1175], ["O", 0.4386, 0.6625, 0.0663], ["B", 0.7272, 0.9743, 0.1642], ["B", 0.676, 0.4735, 0.8169], ["O", 0.9113, 0.3324, 0.4245], ["B", 0.0298, 0.4672, 0.026], ["B", 0.0783, 0.1794, 0.2886], ["O", 0.6047, 0.4366, 0.5145], ["O", 0.9644, 0.9497, 0.2362], ["O", 0.4079, 0.3946, 0.8098], ["B", 0.0172, 0.8184, 0.7094], ["O", 0.9095, 0.8656, 0.9666], ["B", 0.1513, 0.4043, 0.7179], ["O", 0.0304, 0.4798, 0.1347], ["O", 0.0669, 0.6995, 0.054], ["O", 0.5659, 0.051, 0.3918], ["O", 0.106, 0.4072, 0.2948], ["O", 0.3651, 0.1468, 0.5371], ["O", 0.5188, 0.7604, 0.578], ["O", 0.7996, 0.0186, 0.9532], ["O", 0.6821, 0.286, 0.5972], ["B", 0.039, 0.3548, 0.8783], ["B", 0.9498, 0.8122, 0.8831], ["B", 0.5649, 0.9682, 0.4561], ["O", 0.1586, 0.2341, 0.3314], ["B", 0.31, 0.0525, 0.5391], ["O", 0.3538, 0.7742, 0.1912], ["O", 0.7749, 0.5019, 0.5523], ["O", 0.9085, 0.7789, 0.1907], ["O", 0.8826, 0.6596, 0.046], ["O", 0.6712, 0.5803, 0.8139], ["O", 0.0094, 0.5713, 0.3052], ["O", 0.7449, 0.0324, 0.2514], ["O", 0.0908, 0.4552, 0.648], ["B", 0.8183, 0.9167, 0.9963], ["B", 0.5148, 0.2798, 0.3695], ["O", 0.5214, 0.1365, 0.8912], ["O", 0.2871, 0.3629, 0.3188], ["B", 0.3787, 0.2008, 0.6293], ["B", 0.4973, 0.0386, 0.9342], ["B", 0.6945, 0.3184, 0.7027], ["B", 0.7011, 0.8413, 0.8657]]}, "structure_after_r2scan": {"lattice_angstrom": [[12.854, -1.087, -0.268], [-1.087, 13.018, -0.406], [-0.268, -0.406, 12.862]], "sites_fractional": [["O", 0.6683, 0.2132, 0.9193], ["O", 0.6985, 0.635, 0.5759], ["O", 0.53, 0.9627, 0.9433], ["O", 0.534, 0.616, 0.9463], ["B", 0.4917, 0.6861, 0.0042], ["O", 0.3663, 0.9473, 0.5376], ["O", 0.4073, 0.3186, 0.6064], ["O", 0.6722, 0.4104, 0.7248], ["O", 0.3673, 0.0174, 0.9538], ["B", 0.6181, 0.6871, 0.5555], ["O", 0.0208, 0.593, 0.9681], ["P", 0.2062, 0.7726, 0.1236], ["P", 0.0942, 0.5235, 0.2272], ["B", 0.8921, 0.5388, 0.4985], ["B", 0.5916, 0.6226, 0.8584], ["B", 0.6168, 0.3535, 0.5097], ["O", 0.9464, 0.3489, 0.8162], ["O", 0.0937, 0.9482, 0.1303], ["B", 0.7091, 0.534, 0.552], ["B", 0.8979, 0.7279, 0.1717], ["O", 0.6503, 0.8874, 0.7779], ["O", 0.9064, 0.8326, 0.8199], ["O", 0.6762, 0.3992, 0.9113], ["O", 0.6605, 0.9835, 0.5514], ["B", 0.1662, 0.3661, 0.3233], ["B", 0.353, 0.4085, 0.3943], ["O", 0.329, 0.8195, 0.3994], ["O", 0.5583, 0.304, 0.4244], ["O", 0.321, 0.0217, 0.6945], ["O", 0.9272, 0.3808, 0.6361], ["O", 0.1985, 0.588, 0.2282], ["B", 0.2724, 0.0469, 0.9309], ["O", 0.4831, 0.784, 0.9709], ["O", 0.838, 0.3229, 0.2138], ["P", 0.392, 0.4142, 0.6875], ["B", 0.1722, 0.9527, 0.0647], ["O", 0.7889, 0.1663, 0.3149], ["B", 0.6983, 0.3169, 0.9581], ["O", 0.5967, 0.2253, 0.7319], ["O", 0.1944, 0.0299, 0.9997], ["B", 0.2971, 0.1053, 0.7522], ["B", 0.7363, 0.1172, 0.2258], ["O", 0.8787, 0.5907, 0.4106], ["O", 0.2287, 0.8709, 0.0599], ["O", 0.576, 0.9029, 0.1042], ["O", 0.4404, 0.5122, 0.6313], ["B", 0.623, 0.8772, 0.5215], ["O", 0.9613, 0.7335, 0.6611], ["B", 0.4623, 0.5436, 0.5319], ["O", 0.5184, 0.641, 0.5263], ["O", 0.0596, 0.4226, 0.9565], ["O", 0.7055, 0.8082, 0.928], ["B", 0.8746, 0.9078, 0.1134], ["O", 0.3841, 0.3195, 0.3567], ["B", 0.9327, 0.6131, 0.3246], ["O", 0.7873, 0.286, 0.722], ["O", 0.2913, 0.7105, 0.0853], ["B", 0.3672, 0.9199, 0.4328], ["O", 0.448, 0.1657, 0.329], ["O", 0.0946, 0.1062, 0.2237], ["B", 0.4701, 0.0803, 0.374], ["B", 0.318, 0.7834, 0.2987], ["O", 0.9016, 0.6854, 0.2656], ["O", 0.1346, 0.4002, 0.796], ["O", 0.6699, 0.069, 0.784], ["O", 0.3152, 0.2021, 0.7156], ["O", 0.4194, 0.4884, 0.4453], ["B", 0.527, 0.8808, 0.007], ["B", 0.6962, 0.9803, 0.826], ["O", 0.5954, 0.7072, 0.7974], ["O", 0.0086, 0.7695, 0.9513], ["B", 0.8873, 0.3382, 0.7226], ["B", 0.0013, 0.6859, 0.0224], ["O", 0.9656, 0.2091, 0.254], ["O", 0.5582, 0.8892, 0.4332], ["O", 0.251, 0.0942, 0.8445], ["B", 0.7706, 0.2738, 0.1327], ["P", 0.8797, 0.2639, 0.3069], ["O", 0.2716, 0.4112, 0.6779], ["B", 0.3789, 0.6978, 0.1484], ["B", 0.0373, 0.0222, 0.1681], ["B", 0.0065, 0.446, 0.5962], ["O", 0.9884, 0.5178, 0.529], ["O", 0.3954, 0.9917, 0.3618], ["O", 0.7254, 0.1711, 0.1384], ["O", 0.7509, 0.3319, 0.0536], ["P", 0.6115, 0.1575, 0.8176], ["O", 0.2326, 0.8085, 0.24], ["O", 0.7594, 0.924, 0.0834], ["O", 0.4562, 0.6598, 0.0996], ["B", 0.6744, 0.9484, 0.1376], ["B", 0.6618, 0.4492, 0.8215], ["O", 0.9096, 0.327, 0.4031], ["B", 0.0379, 0.5066, 0.0131], ["B", 0.0677, 0.1938, 0.2698], ["O", 0.6234, 0.4607, 0.5207], ["O", 0.9321, 0.0054, 0.1505], ["O", 0.4396, 0.4117, 0.7914], ["B", 0.9355, 0.7797, 0.7382], ["O", 0.8833, 0.8839, 0.9922], ["B", 0.1681, 0.4164, 0.6988], ["O", 0.032, 0.4994, 0.1208], ["O", 0.0953, 0.7197, 0.1074], ["O", 0.5645, 0.0796, 0.4281], ["O", 0.0977, 0.4103, 0.2624], ["O", 0.388, 0.1345, 0.5643], ["O", 0.6458, 0.7939, 0.5645], ["O", 0.7635, 0.9897, 0.9106], ["O", 0.6646, 0.297, 0.5744], ["B", 0.0454, 0.3924, 0.8522], ["B", 0.9364, 0.8247, 0.9244], ["B", 0.5945, 0.995, 0.4662], ["O", 0.1434, 0.2605, 0.3268], ["B", 0.3593, 0.0345, 0.5967], ["O", 0.388, 0.7311, 0.251], ["O", 0.8069, 0.5089, 0.5546], ["O", 0.8776, 0.8275, 0.1767], ["O", 0.91, 0.6741, 0.0808], ["O", 0.6488, 0.5507, 0.8305], ["O", 0.017, 0.563, 0.3035], ["O", 0.6931, 0.0149, 0.2242], ["O", 0.111, 0.4415, 0.6174], ["B", 0.77, 0.901, 0.9663], ["B", 0.4664, 0.2668, 0.3725], ["O", 0.499, 0.108, 0.8524], ["O", 0.2517, 0.4237, 0.374], ["B", 0.3716, 0.2179, 0.6286], ["B", 0.4645, 0.0281, 0.9161], ["B", 0.6918, 0.3135, 0.6817], ["B", 0.6509, 0.8001, 0.8326]]}, "run_times": ["r²SCAN and HSE06 on the channel's crystal in our DFT code (8 atoms): 26 s on 16 vCPUs (Intel Xeon).", "melt, quench and vibrations of the glass with PET-MAD, 6 runs (130 atoms): 2,866 to 3,003 s each on 4 vCPUs (AMD EPYC).", "r²SCAN relaxation of the glass in our DFT code, with no result: 2,467 s on 16 vCPUs (Intel Xeon).", "r²SCAN relaxation of the glass in our DFT code, 5 runs (130 atoms): 525 to 730 s each on 16 vCPUs (AMD EPYC, Intel Xeon).", "levels of the glass in our DFT code, once with HSE06 and twice with dielectric-dependent PBE0, 5 runs (130 atoms): 299 to 601 s each on 16 vCPUs (AMD EPYC, Intel Xeon).", "melt and quench of the insulator on the channel with PET-MAD, 10 runs (244 atoms): 558 to 1,752 s each on 16 vCPUs (AMD EPYC, Intel Xeon).", "r²SCAN relaxation of the stack in our DFT code, 10 runs (244 atoms): 106 to 374 s each on 16 vCPUs (AMD EPYC, Intel Xeon)."]}